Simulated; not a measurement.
{"formula": "Li2BeGeS4", "space_group": "I-4", "property": "band gap under pressure", "method": {"name": "r²SCAN, from cells of slightly less and more volume with the shape and atoms relaxed, at 0 K", "program": "dft", "known_error": "In our tests of r²SCAN on nine mostly stiff crystals without moments, the gap's dE/d ln V was on average 1.0 eV from the measured one and its dE/dP 7 meV per GPa, though a soft crystal's error per GPa can be many times that."}, "notes": ["The remaining notes are on the crystal's structure and ground state.", "The gap in r²SCAN is typically 20 to 30% too narrow, by our tests."], "caution": "Some of these results are doubtful; see the notes after them.", "structure": {"cell": {"a": 5.516, "c": 9.66}, "sites": [["Li", "2a", 0, 0, 0], ["Li", "2c", 0, 0.5, 0.25], ["Be", "2b", 0, 0, 0.5], ["Ge", "2d", 0, 0.5, 0.75], ["S", "8g", 0.2109, 0.2441, 0.6188]], "relaxed_in": "r²SCAN", "starting_structure": "a calculated one from the Alexandria database"}, "values": {"gap_slope_with_pressure_meV_per_GPa": -15.7, "gap_slope_with_log_volume_eV": 0.81, "least_direct_gap_slope_with_log_volume_eV": null, "hydrostatic_bulk_modulus_GPa": 51.6}, "ground_state": {"method": "r²SCAN", "program": "dft", "energy_above_hull_meV_per_atom": 0, "band_gap_eV": 3.17, "magnetic_order": "none"}, "notes_on_the_results": {"notes": ["With 2% less and more volume (steps of 0.02 in ln V), and the shape and atoms relaxed, the pressure changes by +1.07 and −1.00 GPa, which is a bulk modulus of 51.6 GPa. Each 1% of volume changes a by 0.36% and c by 0.28%.", "The r²SCAN gap changes by −19 meV when squeezed and by +14 meV when stretched, so dE/d ln V is 0.81 eV and dE/dP is −15.7 meV per GPa.", "The least direct gap changes by −51 meV when squeezed and by −40 meV when stretched. Those make no single slope. The squeezed side alone gives a dE/d ln V of 2.53 eV and the stretched side −2.02, and neither counts as a result.", "A slope of under 1 eV in the volume is within the method's error, so even its sign is unsure."]}, "run_times": {"this_property": ["r²SCAN relaxation in a fixed cell, 5 runs (8 atoms, 245 k-points): from 5 s (1 step) to 14 s (4 steps) on 16 vCPUs (Intel Xeon), summing to 42 s.", "r²SCAN single point with band energies, 3 runs (8 atoms, bands at 25 k-points): from 7 s (75 k-points) to 11 s (4×4×4 k-mesh) on 4 vCPUs (Intel Xeon), summing to 28 s.", "Together these used 13 vCPU-minutes."]}}